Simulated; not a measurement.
{"formula": "TiH2", "space_group": "Fm-3m", "property": "relaxed structure and ground state", "method": {"name": "vdW-DF2", "program": "VASP 6.6.1", "in_general": "The crystal is relaxed with density functional theory in VASP, a plane-wave PAW code, using vdW-DF2, a nonlocal van der Waals functional, with spin. DFT starts from a learned potential's guess (PET-MAD or PET-OMat) where that lies near the starting structure, and from the starting structure too where the guess goes far. A few collinear magnetic orders are tried wherever a moment survives, and the relaxation keeps the starting symmetry unless such an order lowers it. All this is at 0 K, for perfectly ordered crystals, without zero-point energy, spin–orbit coupling or a Hubbard U. VASP gives the energies, forces and stresses, and our own optimiser moves the atoms and the cell, with the stress corrected for the finite cutoff."}, "caution": "Some of these results are doubtful; see the notes after them.", "values": {"volume_Å3_per_atom": 7.65, "density_g_per_cm3": 3.61, "formation_energy_eV_per_atom": -0.414, "band_gap_eV": 0.0, "magnetic_order": "ferromagnetic", "net_spin_moment_μB_per_formula_unit": 0.09, "largest_atomic_spin_moment_μB": 0.06}, "structure": {"cell": {"a": 4.512}, "sites": [["Ti", "4a", 0, 0, 0], ["H", "8c", 0.25, 0.25, 0.25]], "relaxed_in": "vdW-DF2", "starting_structure": "a calculated one from the Materials Project", "before_relaxation": {"space_group": "Fm-3m", "cell": {"a": 4.409}, "sites": [["Ti", "4a", 0, 0, 0], ["H", "8c", 0.25, 0.25, 0.25]]}}, "measured": ["Measured at an unlisted temperature, in space group I4/mmm: a = 3.193 Å and c = 4.267 Å (Yakel, Acta Crystallographica 11, 46, 1958; COD 2310984). That crystal had deuterium in place of hydrogen. The relaxed volume is 5.6% larger. The relaxed crystal is more symmetric than the measured one: its cell's shape differs by strains of up to 3.8%."], "notes_on_the_results": {"notes": ["Relaxed TiH₂: space group Fm-3m, 3 atoms in the primitive cell, 7.65 Å³ per atom, 3.61 g/cm³", "Neighbours: Ti has 8 H at 1.95 Å and 12 Ti at 3.19 Å [TiH₈ cube]. H has 4 Ti at 1.95 Å.", "Formation energy: −0.414 eV per atom, from hcp Ti (space group P6_3/mmc) and H₂ molecules.", "Magnetism: undecided, since the lowest states are too close to rank with confidence. The results here are for one of them, which is ferromagnetic, with a net moment of 0.09 μB per formula unit (μ₀M = 0.045 T). The moments within atomic spheres, whose radii are about 0.4 of each atom's shortest bond and so grow with it, are Ti 0.06 μB. DFT often gives a metal weak moments that the real one lacks, so these may not be real.", "This is the lowest state found from two collinear starts. On the structure relaxed from parallel spins, rougher runs with fewer k-points give the states these energies in meV per Ti: parallel, −1.6; no moments, 0. With each relaxed and with the full k-points, the best other state lies 0.2 meV per Ti higher.", "Band gap (vdW-DF2): none, so it is a metal. The density of states at the Fermi level, averaged over about 0.1 eV, is 0.75 per eV per atom. Its spin polarisation is 4%, in favour of the majority spin."]}, "run_times": {"this_calculation": ["The learned potential PET-MAD, first guess at the structure, which DFT may not use (3 atoms): 11 s on 4 vCPUs (AMD EPYC).", "VASP, vdW-DF2 single point, 3 runs (3 atoms, light settings): from 10 s (10×10×10 k-mesh) to 25 s (10×10×10 k-mesh, spin-polarised) on 16 vCPUs (AMD EPYC), summing to 53 s.", "The learned potential PET-OMat, finite-difference Hessian to precondition DFT's relaxation, 5 runs (3 atoms): 7 to 10 s each on 4 vCPUs (AMD EPYC), summing to 43 s.", "VASP, vdW-DF2 relaxation, 5 runs (3 atoms, 3 steps): from 42 s (17×17×17 k-mesh) to 4.9 min (9×9×9 k-mesh, spin-polarised) on 16 vCPUs (AMD EPYC), summing to 9.1 min.", "VASP, vdW-DF2 single point with band energies (3 atoms, 17×17×17 k-mesh, bands at 177 k-points, spin-polarised): 33 s on 16 vCPUs (Intel Xeon).", "Together these used 2.9 vCPU-hours."]}}